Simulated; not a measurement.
{"formula": "GaSnF4", "space_group": "C2/m", "property": "Seebeck coefficient against doping and temperature", "of": {"carriers": "electrons"}, "method": {"name": "Boltzmann equation at a constant relaxation time, on r²SCAN's bands with spin–orbit coupling", "program": "The DFT code and BoltzTraP2 26.3.1", "known_error": "In our only tests with gaps over 1 eV in r²SCAN, on three oxides and TiCoSb, whose gaps reach 2.2 eV, it fell short of all 14 measured coefficients, typically by a third."}, "notes": ["BoltzTraP2 interpolated the bands from 351 k-points that symmetry leaves distinct, and misses further points near the edges by about 1 meV.", "Each mass is that of one parabolic band with as many electrons and the same conductivity or Seebeck coefficient.", "The values without an axis are for grains of all orientations side by side. In so low a symmetry the axes are the conductivity's principal ones, which are found anew at each doping and temperature.", "While one sign of carrier conducts, the coefficient depends on how the relaxation time changes with energy, and not on its length. The second set of values has scattering in proportion to the density of states, which in doped crystals missed measurements by more, nearly always falling short, and sometimes had the wrong sign.", "The highest power factor is sought among the dopings of 10¹⁷ to 10²¹ per cm³ that give the coefficient the carriers' own sign, and leave the Fermi level within 0.5 eV of the gap.", "Doping only moves the Fermi level in the static crystal's bands, which is crude at 10²¹ per cm³. Phonon drag and polarons are left out, and whether the crystal can be so doped or so heated isn't calculated.", "The remaining notes are on the crystal's structure and ground state.", "The gap of a halide in r²SCAN is typically 25 to 35% too narrow, by our tests."], "structure": {"cell": {"a": 14.558, "b": 4.039, "c": 7.294, "beta": 116.92}, "sites": [["Ga", "4i", 0.0115, 0, 0.1753], ["Sn", "4i", 0.2409, 0, 0.764], ["F", "4i", 0.0876, 0, 0.7271], ["F", "4i", 0.1388, 0, 0.4056], ["F", "4i", 0.2751, 0, 0.1202], ["F", "4i", 0.4887, 0, 0.7911]], "relaxed_in": "r²SCAN", "starting_structure": "a calculated one from the Alexandria database"}, "values": {"net_doping_per_cm3": [1e+18, 1e+19, 1e+20, 1e+21], "seebeck_coefficient_microvolt_per_K": {"300 K": [-553, -359, -185, -57], "600 K": [-661, -463, -271, -106], "900 K": [-715, -517, -321, -139]}, "seebeck_coefficient_with_scattering_by_density_of_states_microvolt_per_K": {"300 K": [-434, -244, -107, -26], "600 K": [-578, -381, -202, -65], "900 K": [-647, -450, -259, -96]}, "seebeck_coefficient_by_axis_microvolt_per_K": {"best conducting": {"300 K": [-572, -378, -200, -63], "600 K": [-678, -480, -286, -118], "900 K": [-732, -534, -337, -154]}, "second": {"300 K": [-528, -335, -178, -51], "600 K": [-653, -456, -264, -97], "900 K": [-704, -506, -310, -126]}, "third": {"300 K": [-556, -361, -171, -49], "600 K": [-640, -442, -249, -90], "900 K": [-691, -493, -298, -119]}}, "conductivity_over_relaxation_time_1e18_per_ohm_m_s": {"300 K": [0.029, 0.29, 2.7, 22], "600 K": [0.025, 0.25, 2.4, 22], "900 K": [0.023, 0.23, 2.3, 21]}, "conductivity_over_relaxation_time_by_axis_1e18_per_ohm_m_s": {"best conducting": {"300 K": [0.034, 0.34, 3.3, 33], "600 K": [0.033, 0.33, 3.3, 34], "900 K": [0.033, 0.33, 3.3, 33]}, "second": {"300 K": [0.03, 0.29, 2.5, 20], "600 K": [0.023, 0.23, 2.2, 19], "900 K": [0.02, 0.2, 2.0, 17]}, "third": {"300 K": [0.024, 0.24, 2.2, 14], "600 K": [0.019, 0.19, 1.8, 13], "900 K": [0.015, 0.15, 1.5, 12]}}, "fermi_level_above_the_conduction_band_bottom_eV": {"300 K": [-0.09, -0.03, 0.04, 0.2], "600 K": [-0.25, -0.13, -0.01, 0.18], "900 K": [-0.44, -0.26, -0.08, 0.16]}, "conductivity_mass_in_electron_masses": {"300 K": [0.96, 0.97, 1.1, 1.3], "600 K": [1.1, 1.1, 1.2, 1.3], "900 K": [1.2, 1.2, 1.2, 1.4]}, "seebeck_mass_in_electron_masses": {"300 K": [1.6, 1.6, 1.8, 1.9], "600 K": [1.8, 1.8, 1.9, 1.9], "900 K": [1.9, 1.9, 1.9, 1.8]}, "highest_power_factor_over_relaxation_time_1e10_W_per_m_K2_s": {"300 K": 10, "600 K": 26, "900 K": 41}, "doping_at_that_power_factor_per_cm3": {"300 K": 2e+20, "600 K": 6e+20, "900 K": 8e+20}, "seebeck_coefficient_at_that_power_factor_microvolt_per_K": {"300 K": -137, "600 K": -139, "900 K": -156}, "gap_of_these_bands_eV": 3.73}, "ground_state": {"method": "r²SCAN", "program": "dft", "energy_above_hull_meV_per_atom": 126, "magnetic_order": "none"}, "notes_on_the_results": {"notes": ["The bands have a gap of 3.73 eV, against a gap of 3.74 eV without spin–orbit coupling.", "Within 0.3 eV of their bottom, the conduction bands have minima at the zone-boundary point k = (1, 0, −0.5) (one valley), at the zone-boundary point k = (0, 0, 0.5) (one valley, 0.04 eV higher) and at a point near k = (0.99, 0.45, −0.5) (2 valleys, 0.22 eV higher). Here k is in the reciprocal axes of the conventional cell. Valleys with a barrier of under 15 meV between them count as one."]}, "run_times": {"this_property": ["r²SCAN+SOC single point with band energies, 3 runs (12 atoms, 48 k-points): from 11 s (bands at 58 k-points) to 61 s (bands at 297 k-points) on 16 vCPUs (Intel Xeon), summing to 89 s.", "BoltzTraP2, band interpolation and Boltzmann transport (12 atoms, 5 bands, 351 irreducible k-points): 5 s on 4 vCPUs (Intel Xeon).", "BoltzTraP2, band interpolation and search for valleys (12 atoms, 5 bands, 351 irreducible k-points): 3 s on 4 vCPUs (Intel Xeon).", "Together these used 24 vCPU-minutes."]}}